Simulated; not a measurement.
{"formula": "CoZr6N4", "space_group": "Cmcm", "property": "band gap", "method": {"name": "HSE06, without phonons or spin–orbit coupling", "program": "dft", "known_error": "In our tests HSE06 left no gap in two magnets that are measured to have one of about 1 eV or more."}, "notes": ["The calculation keeps the crystal's symmetry, so it could miss a gap that needs orbitals or charges to order, or atoms to pair.", "The remaining notes are on the crystal's structure and ground state.", "r²SCAN can give a metal moments that are too large, or that the real one lacks, and can choose the wrong order."], "caution": "The crystal's structure or ground state is in some doubt; see the notes after the results.", "values": {"band_gap_eV": 0.0, "sizes_of_the_largest_moments_within_atomic_spheres_μB": {"Co": 1.59}}, "structure": {"cell": {"a": 3.264, "b": 10.962, "c": 17.109}, "sites": [["Co", "4c", 0, 0.1598, 0.25], ["Zr", "4a", 0, 0, 0], ["Zr", "4c", 0, 0.8389, 0.25], ["Zr", "8f", 0, 0.2748, 0.0805], ["Zr", "8f", 0, 0.4583, 0.6552], ["N", "8f", 0, 0.094, 0.6205], ["N", "8f", 0, 0.3627, 0.5394]], "relaxed_in": "r²SCAN", "starting_structure": "a calculated one from the Alexandria database"}, "ground_state": {"method": "r²SCAN", "program": "dft", "energy_above_hull_meV_per_atom": 0, "band_gap_eV": 0.0, "magnetic_order": "antiferromagnetic", "kind_of_order_is_decided_in_this_method": false}, "notes_on_the_results": {"notes": ["The remaining notes are on the crystal's structure and ground state.", "The magnetic order is undecided, since the lowest states are too close to rank with confidence."]}, "run_times": {"this_property": ["HSE06 single point with band energies (22 atoms, 54 k-points, bands at 15 k-points, spin-polarised): 4.1 min on 16 vCPUs (AMD EPYC).", "HSE06 single point with band energies (22 atoms, 54 k-points, bands at 15 k-points, spin-polarised): 2.5 min on 32 vCPUs (AMD EPYC).", "PBEsol+U single point, 4 runs (22 atoms, 12 k-points, spin-polarised): 13 to 20 s each on 4 vCPUs (AMD EPYC), summing to 69 s.", "PBEsol+U search for the lowest filling of the orbitals (22 atoms, 12 k-points, spin-polarised, light settings): 66 s on 4 vCPUs (AMD EPYC).", "Together these used 2.6 vCPU-hours."]}}